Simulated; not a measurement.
{"formula": "BiFeO(AsO4)", "space_group": "P-1", "property": "Bader charges", "method": {"name": "r²SCAN+U (U = 2.5 eV on Fe), with Bader's analysis of the density", "program": "our DFT code", "known_error": "In our tests on over 100 crystals, our DFT code's and VASP's mean charges of an element differed by 0.01 e in the median, and by about 0.3 e at most, in perchlorates, where our DFT code's match a calculation with all the electrons."}, "notes": ["A Bader charge is not an oxidation state: in a salt it's usually smaller, and in an alloy it also counts how the atoms share the space.", "Our own script averages the atoms' charges, and gives any maximum of the density on a bond between two like atoms of a non-metal or metalloid to those atoms.", "The values leave out spin–orbit coupling.", "The remaining notes are on the crystal's structure and ground state.", "In our tests on oxides, the gap in r²SCAN with a U missed measured ones by 0.5 eV on average, and was about as often too wide as too narrow.", "With spin–orbit coupling a gap in r²SCAN+U is usually too narrow, so it needn't be nearer the real one than the gap without.", "r²SCAN+U can choose the wrong magnetic order, or give one to a crystal that really has none."], "caution": "The crystal's structure or ground state is in some doubt; see the notes after the results.", "structure": {"cell": {"a": 5.256, "b": 6.878, "c": 6.938, "alpha": 109.02, "beta": 96.73, "gamma": 109.12}, "sites": [["Bi", "2i", 0.0846, 0.0211, 0.2571], ["Fe", "2i", 0.3282, 0.7241, 0.8684], ["As", "2i", 0.3521, 0.6171, 0.3183], ["O", "2i", 0.089, 0.3732, 0.278], ["O", "2i", 0.2297, 0.7276, 0.1597], ["O", "2i", 0.2703, 0.0538, 0.0091], ["O", "2i", 0.3573, 0.4102, 0.7393], ["O", "2i", 0.429, 0.7906, 0.5756]], "relaxed_in": "r²SCAN+U (U = 2.5 eV on Fe)", "starting_structure": "a calculated one from the Open Quantum Materials Database"}, "values": {"mean_charges_e": {"Bi": 1.97, "Fe": 1.52, "As": 2.81, "O": -1.26}, "mean_basin_volumes_Å3": {"Bi": 19.7, "Fe": 9.9, "As": 7.8, "O": 14.2}}, "ground_state": {"method": "r²SCAN+U", "program": "our DFT code", "energy_above_hull_meV_per_atom": 12, "magnetic_order": "antiferromagnetic"}, "notes_on_the_results": {"notes": ["The remaining notes are on the crystal's structure and ground state.", "The ground state's band edges weren't searched for again with spin–orbit coupling, so its gap with that may be too wide."]}, "run_times": {"this_property": ["Our DFT code, r²SCAN+U single point with Bader charges (32 atoms, 105 k-points, spin-polarised): 92 s on 16 vCPUs (AMD EPYC)."]}}